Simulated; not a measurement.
{"step": "Mo(CH3)I3* → MoI3* + CH3*", "face": "Mo(110)", "about": "Part of a network of reactions for the thermal atomic layer deposition of Mo on itself. The slab was cut from the crystal at rev-vdW-DF2's lattice (a = 3.149 Å), and is 6.7 Å thick, with its lowest 50% of atoms held. In rev-vdW-DF2's tests of this slab with Cl, CO and an adatom, a finer k-mesh than the energies' moved an energy of adsorption by up to 0.03 eV (1.5%), a wider cell (where the site was the same) by 0.02 eV (0.8%), and more held layers by 0.02 eV (0.9%), where the percentages are of those energies' mean size. ", "method": "Plane-wave PAW DFT in our DFT code. rev-vdW-DF2 made the structures and vibrations, from starts that learned potentials proposed, and r²SCAN+rVV10, optB88-vdW and RPBE are single points on those structures. optB88-vdW is close kin to rev-vdW-DF2, so their agreement shows little, and RPBE has no dispersion, so it binds large fragments too weakly. A star marks what is adsorbed. Each fragment is alone in its cell on a clean face, where a film that grows is crowded and rough. Energies are electronic, with no zero-point energy unless they say so. The slab is Mo64, with its lowest 32 atoms held, in a cell of 1.12 nm² by 25 Å, with a dipole correction. Its k-mesh is 2×2 shifted for structures and 3×3 for energies, which are extrapolated from a Gaussian smearing of 0.2 eV. Each energy had a search for lower electronic states. rev-vdW-DF2's also tested for a magnet, and the other methods have spin only where it found one. Wavenumbers are with the slab held still, so by the reduced mass the stretch of a bond to one of its atoms is too low, by up to about half where that atom is much the lighter. Reactants and products are each at their lowest found, and apart, from runs that aren't among those timed here. Atoms count as bonded within 1.22 times the sum of their covalent radii plus 0.1 Å, and hollows of different stacking aren't told apart.", "search": "The learned potential PET-MAD began 36 scans and 80 guesses with the bonds half made, and refined the lowest. Another learned potential climbed from 32 copies of the lowest tops. DFT tried 3 of the lowest paths, and a lower one may exist. Moves between sites and conformers are taken to be faster than the step. One calculator jumped between all these structures, which is the likely cause of any warning on its trajectory's energy.", "known_errors": ["Against 15 barriers of small molecules on Ru, Rh, Ir and NiAl, derived from measurements (three are those of functionals that match molecular beams, one of them RPBE), the mean absolute error was 0.41 eV (46% of the mean size) in rev-vdW-DF2, 0.50 (55%) in r²SCAN+rVV10, 0.35 (39%) in optB88-vdW and 0.16 (18%) in RPBE. On average rev-vdW-DF2 put the 7 from the gas 0.56 eV (77%) too low, the 5 splittings on the surface 0.29 eV (31%) too low and the 3 recombinations 0.28 eV (22%) too high. In rev-vdW-DF2, 29 differences between them of over 0.2 eV (0.87 on average) were 58% off, and 86% had the right sign. So rev-vdW-DF2 missed our pass mark (0.2 eV and 25%, with differences under 50% off and 85% right in sign). RPBE met it. Trends between faces are barely tested. No measured case had a halogen, a precursor or a large ligand, or was on Mo or a silicide.", "In all 26 whole reactions that were checked against tabulated enthalpies (of metal halides, carbonyls and RuO₄), all four methods put the way from the gaseous precursor to the film too far uphill, by a mean 1.6 to 1.9 eV a molecule (47% to 57% of the mean size). Their spread doesn't show this error, and how it's shared among the steps is unknown.", "A random 162 steps were searched again on PET-MAD alone, about three times as hard and from another seed. In rev-vdW-DF2 its top was over 0.1 eV lower (about 14% of a typical barrier) in 24, and that much higher in 11. Only 10 of the lower ones were converged saddles that lead to the products, and those were at most 0.5 eV lower.", "As a test of the program alone, VASP made r²SCAN+rVV10 single points on the same structures for 1099 steps of smaller fragments without spin. Its barriers differed from our DFT code's by a mean 0.004 eV (0.6% of their mean size), and by at most 0.03."], "outcome": "The top is a saddle that was converged on DFT's forces, with a negative curvature along its mode. DFT relaxations from its two sides gave the structures before and after it. Those could stop at 0.05 eV/Å, so either may be a shelf and no true minimum. It's the highest point of a path of several stages, not all of which DFT followed. The saddle's mode hardly changes the reacting Mo–C distance, so it's mainly another motion, such as a turn, a slide or an approach to the slab. An earlier saddle, 0.44 eV lower in rev-vdW-DF2, changes how the reactants are bound, and this top is from a further search that began beyond it.", "top_above_the_reactants_eV": {"r²SCAN+rVV10": 0.6, "optB88-vdW": 0.53, "RPBE": 0.53}, "reaction_energy_eV": {"rev-vdW-DF2": -0.51, "r²SCAN+rVV10": -0.54, "optB88-vdW": -0.48, "RPBE": -0.55, "range": "0.07 eV, 13% of their mean size (0.06 eV without RPBE)", "signs": "agree"}, "rates": {"about": "By transition-state theory, at kT/h over the highest in free energy of the top and the two sides, with no tunnelling, diffusion or count of equivalent paths. Where two fragments meet, a constant is per site, and is to be multiplied by both coverages. The adsorbate's atoms vibrate harmonically on a rigid slab, with imaginary modes and those under 50 cm⁻¹ raised to that, which understates the entropy of what is loosely bound.", "°C": [200, 300, 400], "forward": {"rev-vdW-DF2_zero_point_change_to_the_top_eV": -0.01, "rev-vdW-DF2_prefactor_over_the_top_at_300_°C_per_s": "2.3e+12", "log10_rate_constant_per_s": {"rev-vdW-DF2": [6.6, 7.6, 8.3], "r²SCAN+rVV10": [6.1, 7.2, 7.9], "optB88-vdW": [6.9, 7.8, 8.5], "RPBE": [6.9, 7.8, 8.5], "range": [0.8, 0.6, 0.6], "range_without_RPBE": [0.8, 0.6, 0.6]}}, "backward": {"rev-vdW-DF2_zero_point_change_to_the_top_eV": 0.0, "rev-vdW-DF2_prefactor_over_the_top_at_300_°C_per_s": "2.6e+12", "log10_rate_constant_per_s": {"rev-vdW-DF2": [1.1, 3.0, 4.4], "r²SCAN+rVV10": [0.3, 2.4, 3.9], "optB88-vdW": [1.7, 3.6, 4.9], "RPBE": [0.9, 2.9, 4.3], "range": [1.4, 1.2, 1.0], "range_without_RPBE": [1.4, 1.2, 1.0]}}}, "in_rev-vdW-DF2": {"apart": {"Mo(CH3)I3*": "Mo to 4 Mo; C to 2 Mo; H to 1 Mo; I to 3 Mo (×3)", "MoI3*": "Mo to 4 Mo; I to 3 Mo (×3)", "CH3*": "C to 3 Mo"}, "along_the_path": {"before": {"eV_against_the_top_on_the_structures_mesh": -0.14, "parting_Mo1–C2_Å": 2.5, "bonded": "Mo to 4 Mo; C to 3 Mo; H to 1 Mo; I to 2 Mo; I to 1 Mo; I to 3 Mo"}, "top": {"eV_against_the_top_on_the_structures_mesh": 0.0, "parting_Mo1–C2_Å": 2.48, "bonded": "Mo to 4 Mo; C to 2 Mo; H to 1 Mo; I to 2 Mo (×2); I to 4 Mo"}, "after": {"eV_against_the_top_on_the_structures_mesh": -1.05, "parting_Mo1–C2_Å": 4.18, "bonded": "Mo to 4 Mo; C to 3 Mo; I to 3 Mo (×3)"}}, "at_the_top": {"bonds_to_the_slab_Å": {"Mo1–Mo(s)": [2.44, 2.46, 3.17, 3.46], "C2–Mo(s)": [2.3, 2.52], "H3–Mo(s)": [2.09], "I6–Mo(s)": [2.78, 3.03], "I7–Mo(s)": [2.8, 3.08], "I8–Mo(s)": [2.83, 2.86, 3.2, 3.26]}, "own_bonds_Å": {"Mo1–C2": 2.48, "C2–H3": 1.14, "Mo1–H4": 2.07, "C2–H4": 1.15, "C2–H5": 1.11, "Mo1–I6": 2.88, "Mo1–I7": 2.89, "Mo1–I8": 3.3}, "bader_charge_e": -1.33, "bader_charges_e": {"Mo1": 0.42, "C2": -0.45, "H3": -0.04, "H4": -0.04, "H5": 0.01, "I6": -0.41, "I7": -0.41, "I8": -0.41}, "work_function_eV": {"clean": 4.84, "with_it": 4.07}, "d_band_centre_of_the_bonded_atoms_when_clean_eV": -0.21, "largest_move_of_a_slab_atom_Å": 0.1, "wavenumbers_cm-1": "52i 35 45 51 70 77 95 105 112 114 151 168 179 256 378 405 614 758 1221 1324 1385 2489 2506 2830", "structure_Å": "Mo1 0.00 0.00 2.01; C2 -1.84 1.66 2.02; H3 -2.96 1.48 2.09; H4 -1.55 1.03 2.93; H5 -1.68 2.70 2.39; I6 1.69 2.25 2.60; I7 -1.81 -2.17 2.60; I8 2.09 -2.53 2.36; Mo(s) 0.32 -1.33 -0.03; Mo(s) -0.70 1.28 0.06; Mo(s) 2.16 1.24 0.05; Mo(s) -2.51 -1.32 0.03; Mo(s) -3.38 1.34 0.05; Mo(s) 1.13 3.83 0.08; Mo(s) -1.49 -3.88 0.06; Mo(s) 1.21 -3.91 0.01; Mo(s) 3.06 -1.29 0.01; Mo(s) 3.97 -3.91 0.08"}}, "notes": ["Past the top further bonds part, to give MoI* + CH3* + 2 I*, so the path doesn't end at the equation's products, and any backward rate follows only from detailed balance."], "doubts": ["Some of these results are doubtful; see the notes after them."], "notes_on_the_results": {"doubts": ["MoI3* is 0.79 eV higher in rev-vdW-DF2 in the lowest pose found with no bond past the usual limit."]}, "run_times": ["a search for a fragment's poses with the learned potential PET-MAD (72 atoms): 787 s on 16 vCPUs (Intel Xeon).", "a search for a step's saddles with the learned potential PET-MAD, 2 runs (72 atoms): 1,989 to 3,932 s each on 16 vCPUs (AMD EPYC, Intel Xeon).", "rev-vdW-DF2 search for a saddle and its ends in our DFT code, with the learned potential PET-MAD choosing the steps, 3 runs (72 atoms): 498 to 2,223 s each on 16 vCPUs (AMD EPYC, Intel Xeon).", "rev-vdW-DF2 relaxation of a slab in our DFT code (64 atoms): 29 s on 16 vCPUs (AMD EPYC).", "rev-vdW-DF2 single point on a slab in our DFT code, with a search for lower electronic states, 3 runs (64 to 72 atoms): 20 to 448 s each on 16 vCPUs (AMD EPYC).", "r²SCAN+rVV10 single point on a slab in our DFT code, with a search for lower electronic states, 2 runs (64 to 72 atoms): 166 to 487 s each on 16 vCPUs (AMD EPYC, Intel Xeon).", "optB88-vdW single point on a slab in our DFT code, with a search for lower electronic states, 2 runs (64 to 72 atoms): 41 to 88 s each on 16 vCPUs (AMD EPYC).", "RPBE single point on a slab in our DFT code, with a search for lower electronic states, 2 runs (64 to 72 atoms): 45 to 52 s each on 16 vCPUs (AMD EPYC).", "searches for saddles and their ends with a learned potential, and not DFT (72 atoms): 42 s on one shared H100.", "rev-vdW-DF2 force constants of an adsorbate by finite differences in our DFT code, 2 runs (72 atoms): 571 to 1,041 s each on 16 vCPUs (Intel Xeon)."]}